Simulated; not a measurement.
{"material": "amorphous SiO₂/largely crystalline HfO₂ with an oxide layer of 75% Al and 25% P", "family": "dipole layers between amorphous silica and largely crystalline hafnia", "design": {"dopant": "Al", "codopant": "P", "share": 25}, "added_cations_1e14_per_cm2": {"Al": 5.44, "P": 1.81}, "method": "Learned potentials made this structure. NEP89 quenched the two films, and PET-MAD relaxed them, and then, with every mass set to 25 u, melted the middle of the stack at 5000 K, held it at 3200 K for 4.5 ps, cooled it to 1400 K in 9 ps and then to 100 K, and relaxed it. r²SCAN at 500 eV (PAW, Γ point, dipole correction) then relaxed it for up to 12 steps, towards 0.12 eV/Å. Atoms tagged 0 stayed where the potentials put them, and those tagged 2 moved as one body. The undoped stacks' and crystalline oxides' values were calculated beforehand in the DFT code, with the same PAW files. A threshold shift is the vacuum step of a blank, which is the same stack with a layer of HfO₂, less this stack's. In trials with P alone, no chain of bonds joined the silica to the hafnia in 3 of 16 cells. The shift of such a cell is that of two separate faces with the oxide between them, and not of a bonded gate stack.", "check_against_measurements": "This method missed its check: for six elements, differences between mean shifts were 0.32 V off, where 0.25 was allowed and predicting no change gives 0.44. That supports a large change's direction, and not its size. The other quantities are unchecked. Measured with Al alone, in other stacks: +40 mV for each 10¹⁴/cm² (Suarez-Segovia et al., IEEE Electron Device Letters), and +0.12 V for 0.56 nm of its oxide (Zheng et al., IEEE Transactions on Electron Devices, 2022). No measured shift was compared for P.", "limits": "There is no silicon channel, gate metal or fixed charge, and the layer was put at the interface by hand. The potentials have no explicit long-range electrostatics. PET-MAD's energies favour large dipoles more than r²SCAN's do, so it probably exaggerates differences between layers. The slab's free faces can set its gap. The melt's height is fixed by an assumed volume for each oxide, which the added thickness mostly repeats.", "note": "This is one small glass. Its step scatters from glass to glass by 0.6 to 1.2 V, depending on the layer, so only the mean of many is a prediction. A state's shares are as the DFT code divides it among the atoms, and another division would give other shares.", "zero_of_the_shifts": "The blank only adds HfO₂ to HfO₂, which should shift nothing, yet its vacuum step lies 0.26 ± 0.05 V from that of the stack with no layer, for an unknown cause. So the zero of these shifts is unsure by about that much, and those from the blank were mostly more negative than the measured ones.", "threshold_shift_of_all_cells_V": {"mean": 0.041, "standard_error": 0.094, "cells": 127, "mean_from_the_stack_with_no_layer": 0.302}, "r2SCAN": {"vacuum_step_hafnia_less_silica_eV": -2.045, "slab_gap_eV": 3.436, "highest_filled_state_shares": {"O": 0.96, "Si": 0.03, "Hf": 0.0, "P": 0.0, "Al": 0.01}, "lowest_empty_state_shares": {"O": 0.4, "Si": 0.0, "Hf": 0.59, "P": 0.01, "Al": 0.0}, "threshold_shift_V": 0.778, "largest_force_left_eV_per_angstrom": 0.08, "dopants": {"Al": {"effective_coordination_number": 4.53, "oxygen_bond_angstrom": 1.819, "share_of_its_oxygens_on_Si": 0.38, "share_of_its_oxygens_on_Hf": 0.48}, "P": {"effective_coordination_number": 3.97, "oxygen_bond_angstrom": 1.534, "share_of_its_oxygens_on_Si": 0.12, "share_of_its_oxygens_on_Hf": 0.38}}, "Si_O_Si_bridges": 43, "oxygens_on_one_Si": 10, "O_O_bonds": 0}, "structure_from_the_learned_potentials": {"cell_angstrom": [10.5, 10.5, 29.0], "elements": "O O Si O O O O O O Si Si O Si Si Si O O O Si O O O Si O O O Si Si O O Si O O O Si O Si O O Si O O O O O Si O Si O Si Si O O Si Si Si O O O O O Si O O O O Si Si O O O O Hf O O Hf Hf O O Hf O O O Hf O O O O O O O O O Hf O O O Hf Hf O O Hf O Hf O O Hf O Hf O Hf O O O Hf O Hf Hf O O O O O Hf Hf O Hf Hf Hf Hf O O O O O O Hf O O O O Hf O O O O O P Al O O P O Al Al Al O O O O O Al O O O Al", "tags": "0111101110000010111110111110000101101110001000100110001101101110110101012112212111112221121122221122211112222121211112222211211211111122112222221111111111111111111111", "positions_angstrom": [[4.499, 5.243, 8.126], [1.943, 2.561, 9.812], [6.185, 3.629, 13.237], [3.278, 1.863, 15.345], [2.446, 8.379, 11.895], [5.368, 9.921, 7.956], [5.213, 8.197, 15.952], [9.372, 0.318, 9.968], [8.641, 6.06, 11.213], [0.792, 3.009, 8.777], [7.914, 2.068, 6.502], [8.447, 5.785, 8.636], [2.76, 0.124, 5.762], [0.438, 2.083, 5.992], [7.995, 6.674, 9.88], [2.792, 8.955, 5.349], [7.646, 7.408, 13.223], [8.606, 8.205, 9.729], [8.066, 5.933, 12.735], [6.714, 4.976, 12.548], [0.741, 9.117, 10.091], [0.823, 3.657, 5.607], [3.542, 7.212, 12.023], [6.094, 1.076, 9.974], [9.464, 9.186, 12.052], [8.139, 2.072, 11.403], [1.791, 2.003, 11.34], [3.788, 9.513, 8.15], [1.086, 4.467, 8.058], [6.609, 2.054, 5.497], [2.963, 7.455, 6.179], [4.06, 6.94, 10.495], [4.731, 3.863, 5.872], [5.91, 2.307, 12.346], [4.879, 5.728, 9.734], [4.02, 1.155, 5.344], [3.674, 4.305, 12.195], [5.297, 2.134, 19.513], [4.533, 7.752, 13.241], [8.201, 5.135, 7.179], [9.337, 1.757, 5.749], [6.716, 5.608, 6.61], [0.22, 1.962, 11.744], [8.079, 3.522, 7.206], [2.84, 0.066, 7.381], [6.01, 0.874, 8.372], [6.371, 6.381, 9.819], [5.057, 2.26, 6.03], [9.622, 5.495, 6.408], [9.514, 1.788, 10.649], [6.749, 1.198, 11.477], [3.342, 8.028, 7.657], [1.396, 0.926, 5.302], [5.08, 5.308, 6.597], [2.163, 9.515, 10.769], [4.206, 8.394, 14.698], [7.493, 1.018, 7.693], [2.272, 0.475, 11.496], [2.986, 5.744, 12.506], [1.676, 6.366, 6.196], [4.513, 4.462, 10.777], [4.448, 0.694, 15.576], [9.862, 2.932, 9.542], [4.261, 6.503, 5.799], [3.379, 9.578, 9.705], [9.097, 5.061, 13.62], [0.707, 5.04, 6.546], [9.645, 9.276, 10.476], [0.707, 1.94, 7.574], [2.636, 3.069, 12.22], [5.08, 1.998, 7.643], [6.904, 10.273, 12.18], [9.004, 4.715, 22.159], [5.253, 3.338, 16.473], [5.833, 10.16, 19.61], [3.752, 2.128, 23.265], [7.252, 2.129, 23.267], [9.054, 4.931, 19.977], [5.501, 6.078, 23.64], [1.783, 8.893, 18.367], [3.739, 4.626, 18.4], [7.246, 4.941, 18.198], [8.994, 7.424, 19.951], [9.064, 8.84, 18.485], [0.248, 8.852, 21.883], [9.005, 3.273, 23.689], [3.752, 8.851, 21.88], [9.177, 4.363, 16.378], [2.212, 2.278, 19.385], [3.756, 6.129, 21.681], [1.157, 5.958, 15.765], [1.943, 7.498, 19.871], [7.246, 8.85, 21.882], [8.997, 9.964, 22.166], [7.25, 6.131, 21.681], [8.998, 0.829, 23.639], [3.748, 9.132, 18.639], [0.23, 6.275, 19.591], [5.5, 9.968, 22.169], [7.257, 3.601, 21.873], [2.001, 3.271, 23.683], [1.244, 1.601, 16.182], [9.055, 2.207, 19.766], [5.568, 8.872, 17.807], [0.447, 4.716, 18.169], [0.253, 6.132, 21.68], [5.505, 4.717, 22.158], [5.501, 0.832, 23.646], [0.249, 7.374, 23.269], [8.674, 10.165, 19.986], [3.751, 7.375, 23.269], [5.547, 5.023, 20.111], [8.996, 8.519, 23.694], [5.337, 7.298, 19.19], [8.978, 3.685, 18.305], [2.007, 10.267, 20.04], [7.206, 6.41, 19.565], [0.251, 2.128, 23.263], [2.0, 6.076, 23.636], [3.755, 3.6, 21.871], [2.001, 0.829, 23.636], [0.248, 0.88, 21.68], [0.286, 3.111, 15.012], [7.251, 1.138, 19.599], [7.247, 7.375, 23.27], [2.757, 6.961, 17.478], [5.586, 3.783, 18.437], [2.0, 9.963, 22.164], [3.735, 0.686, 19.123], [3.636, 6.31, 19.587], [2.306, 0.438, 17.501], [4.574, 3.968, 13.617], [0.143, 10.097, 18.386], [8.305, 9.785, 14.596], [3.758, 0.88, 21.682], [2.0, 8.518, 23.692], [0.417, 1.209, 19.513], [0.032, 2.217, 17.709], [7.248, 0.881, 21.683], [0.253, 3.601, 21.869], [5.498, 8.522, 23.698], [2.004, 4.715, 22.158], [9.001, 6.078, 23.638], [5.503, 3.275, 23.684], [2.74, 7.716, 15.13], [4.846, 0.367, 17.18], [2.138, 3.528, 16.742], [8.854, 0.183, 15.667], [0.501, 4.422, 16.3], [7.355, 7.888, 18.026], [8.276, 10.204, 17.034], [2.566, 6.461, 16.017], [5.857, 1.155, 15.021], [9.037, 3.712, 14.712], [3.714, 3.635, 15.642], [2.1, 3.874, 18.597], [0.135, 7.62, 18.003], [7.165, 3.445, 14.55], [10.401, 0.167, 15.639], [3.839, 9.968, 14.703], [8.447, 1.67, 15.524], [6.752, 2.32, 15.943], [7.275, 2.396, 17.807], [3.609, 5.423, 15.631], [1.952, 4.966, 20.075], [7.995, 9.111, 12.976]]}, "structure_after_r2SCAN": {"cell_angstrom": [10.5, 10.5, 29.0], "elements": "O O Si O O O O O O Si Si O Si Si Si O O O Si O O O Si O O O Si Si O O Si O O O Si O Si O O Si O O O O O Si O Si O Si Si O O Si Si Si O O O O O Si O O O O Si Si O O O O Hf O O Hf Hf O O Hf O O O Hf O O O O O O O O O Hf O O O Hf Hf O O Hf O Hf O O Hf O Hf O Hf O O O Hf O Hf Hf O O O O O Hf Hf O Hf Hf Hf Hf O O O O O O Hf O O O O Hf O O O O O P Al O O P O Al Al Al O O O O O Al O O O Al", "tags": "0111101110000010111110111110000101101110001000100110001101101110110101012112212111112221121122221122211112222121211112222211211211111122112222221111111111111111111111", "positions_angstrom": [[4.499, 5.243, 8.126], [1.924, 2.531, 9.811], [6.052, 3.671, 13.068], [3.123, 1.847, 15.075], [2.271, 8.33, 11.784], [5.368, 9.921, 7.956], [4.985, 8.14, 15.742], [9.269, 0.354, 9.926], [8.599, 6.133, 11.14], [0.792, 3.009, 8.777], [7.914, 2.068, 6.502], [8.447, 5.785, 8.636], [2.76, 0.124, 5.762], [0.438, 2.083, 5.992], [7.937, 6.723, 9.81], [2.792, 8.955, 5.349], [7.536, 7.378, 13.15], [8.52, 8.257, 9.629], [7.97, 5.923, 12.617], [6.608, 4.988, 12.359], [0.659, 9.178, 9.972], [0.823, 3.657, 5.607], [3.378, 7.179, 11.871], [6.054, 1.085, 9.954], [9.39, 9.162, 11.961], [8.074, 2.09, 11.403], [1.714, 1.965, 11.322], [3.788, 9.513, 8.15], [1.086, 4.467, 8.058], [6.609, 2.054, 5.497], [2.963, 7.455, 6.179], [3.95, 6.926, 10.375], [4.731, 3.863, 5.872], [5.786, 2.309, 12.248], [4.84, 5.739, 9.688], [4.02, 1.155, 5.344], [3.527, 4.312, 12.075], [5.112, 2.13, 19.213], [4.411, 7.697, 13.05], [8.201, 5.135, 7.179], [9.337, 1.757, 5.749], [6.716, 5.608, 6.61], [0.144, 1.927, 11.721], [8.079, 3.522, 7.206], [2.84, 0.066, 7.381], [6.01, 0.874, 8.372], [6.315, 6.425, 9.782], [5.057, 2.26, 6.03], [9.622, 5.495, 6.408], [9.442, 1.808, 10.618], [6.686, 1.201, 11.447], [3.342, 8.028, 7.657], [1.396, 0.926, 5.302], [5.08, 5.308, 6.597], [2.074, 9.514, 10.694], [4.023, 8.37, 14.469], [7.493, 1.018, 7.693], [2.184, 0.438, 11.486], [2.789, 5.725, 12.35], [1.676, 6.366, 6.196], [4.431, 4.463, 10.715], [4.283, 0.677, 15.321], [9.848, 2.948, 9.53], [4.261, 6.503, 5.799], [3.341, 9.584, 9.697], [8.982, 4.986, 13.44], [0.707, 5.04, 6.546], [9.567, 9.306, 10.386], [0.707, 1.94, 7.574], [2.533, 3.049, 12.202], [5.08, 1.998, 7.643], [6.833, 10.264, 12.114], [8.771, 4.706, 21.839], [5.042, 3.325, 16.208], [5.552, 10.159, 19.381], [3.52, 2.119, 22.944], [7.02, 2.12, 22.946], [8.852, 4.91, 19.667], [5.269, 6.068, 23.319], [1.556, 8.904, 18.049], [3.538, 4.653, 18.098], [7.046, 4.937, 17.889], [8.784, 7.4, 19.638], [8.842, 8.817, 18.187], [0.016, 8.842, 21.563], [8.772, 3.264, 23.368], [3.519, 8.842, 21.56], [9.011, 4.305, 16.105], [2.049, 2.286, 19.066], [3.524, 6.12, 21.361], [0.95, 5.944, 15.446], [1.696, 7.503, 19.569], [7.014, 8.84, 21.561], [8.764, 9.954, 21.846], [7.018, 6.122, 21.361], [8.765, 0.82, 23.319], [3.511, 9.094, 18.38], [0.018, 6.274, 19.267], [5.267, 9.958, 21.849], [7.024, 3.591, 21.553], [1.769, 3.261, 23.362], [1.097, 1.593, 15.889], [8.842, 2.165, 19.456], [5.332, 8.855, 17.564], [0.268, 4.72, 17.859], [0.02, 6.122, 21.359], [5.272, 4.708, 21.838], [5.268, 0.823, 23.325], [0.016, 7.365, 22.949], [8.387, 10.099, 19.697], [3.518, 7.366, 22.949], [5.339, 5.018, 19.804], [8.764, 8.51, 23.373], [5.127, 7.297, 18.938], [8.785, 3.668, 18.01], [1.797, 10.28, 19.746], [6.987, 6.396, 19.251], [0.018, 2.118, 22.943], [1.767, 6.066, 23.315], [3.522, 3.59, 21.551], [1.768, 0.819, 23.316], [0.016, 0.871, 21.36], [0.122, 3.059, 14.737], [7.049, 1.103, 19.279], [7.014, 7.366, 22.95], [2.518, 6.961, 17.186], [5.378, 3.787, 18.149], [1.767, 9.953, 21.844], [3.541, 0.662, 18.886], [3.398, 6.339, 19.272], [2.084, 0.39, 17.219], [4.452, 4.009, 13.477], [-0.091, 10.089, 18.18], [8.132, 9.726, 14.481], [3.525, 0.871, 21.362], [1.767, 8.509, 23.372], [0.248, 1.228, 19.214], [-0.127, 2.223, 17.427], [7.015, 0.872, 21.362], [0.02, 3.591, 21.549], [5.265, 8.512, 23.378], [1.771, 4.705, 21.838], [8.768, 6.068, 23.317], [5.27, 3.266, 23.364], [2.526, 7.731, 14.852], [4.634, 0.338, 16.93], [1.966, 3.527, 16.436], [8.671, 0.203, 15.476], [0.323, 4.4, 15.999], [7.123, 7.891, 17.738], [8.052, 10.319, 16.861], [2.348, 6.462, 15.721], [5.712, 1.12, 14.811], [8.871, 3.599, 14.469], [3.549, 3.651, 15.328], [1.919, 3.882, 18.282], [-0.09, 7.618, 17.679], [6.99, 3.486, 14.389], [10.212, 0.156, 15.457], [3.698, 9.95, 14.437], [8.275, 1.681, 15.226], [6.559, 2.327, 15.708], [7.077, 2.407, 17.514], [3.408, 5.44, 15.352], [1.743, 4.962, 19.763], [7.902, 9.064, 12.855]]}, "run_times": ["melt and quench of 2 cells with the learned potential PET-MAD, 64 runs (166 atoms): 2,057 to 5,194 s each on 4 vCPUs (AMD EPYC, Intel Xeon).", "r²SCAN relaxation, 127 runs (166 atoms): 99 to 726 s each on 16 vCPUs (AMD EPYC, Intel Xeon).", "HSE06 single point, 4 runs (166 atoms): 439 to 823 s each on 16 vCPUs (AMD EPYC, Intel Xeon)."]}